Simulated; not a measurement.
{"step": "H2O* → OH* + H*", "face": "C54-TiSi₂(111)", "about": "Part of a network of reactions for the thermal atomic layer deposition of TiSi2 on itself. The slab was cut from the crystal at rev-vdW-DF2's lattice (a = 4.805, b = 8.267, c = 8.541 Å), and is 6.9 Å thick, with its lowest 42% of atoms held and Si outermost. In rev-vdW-DF2 it had the lowest surface energy of 26 endings of 9 low-index faces that aren't polar, each in its smallest cell, at chemical potentials midway between those of the film's equilibria with its two neighbouring solids. In rev-vdW-DF2's tests of this slab with Cl, CO and an adatom, a finer k-mesh than the energies' moved an energy of adsorption by up to 0.01 eV (1.1%), a wider cell (where the site was the same) by 0.006 eV (0.5%), and more held layers by 0.04 eV (3.5%), where the percentages are of those energies' mean size. The film is taken to be this form of the crystal, though it may grow in another, or be amorphous.", "method": "Plane-wave PAW DFT in our DFT code. rev-vdW-DF2 made the structures and vibrations, from starts that learned potentials proposed, and r²SCAN+rVV10, optB88-vdW and RPBE are single points on those structures. optB88-vdW is close kin to rev-vdW-DF2, so their agreement shows little, and RPBE has no dispersion, so it binds large fragments too weakly. A star marks what is adsorbed. Each fragment is alone in its cell on a clean face, where a film that grows is crowded and rough. Energies are electronic, with no zero-point energy unless they say so. The slab is Ti24Si48, with its lowest 30 atoms held, in a cell of 1.36 nm² by 22.5 Å, with a dipole correction. Its k-mesh is 2×2 shifted for structures and 3×3 for energies, which are extrapolated from a Gaussian smearing of 0.2 eV. Each energy had a search for lower electronic states. rev-vdW-DF2's also tested for a magnet, and the other methods have spin only where it found one. Wavenumbers are with the slab held still, so by the reduced mass the stretch of a bond to one of its atoms is too low, by up to about half where that atom is much the lighter. Reactants and products are each at their lowest found, and apart, from runs that aren't among those timed here. Free molecules and solids were relaxed in rev-vdW-DF2 too, in cells and meshes of their own, and each method has one cutoff for them and the slab. Atoms count as bonded within 1.22 times the sum of their covalent radii plus 0.1 Å, and hollows of different stacking aren't told apart.", "search": "The learned potential PET-MAD began 18 scans and 40 guesses with the bonds half made, and refined the lowest, which it also tried at 24 other places. Another learned potential climbed from 32 copies of the lowest tops. DFT tried 3 of the lowest paths, and a lower one may exist. Moves between sites and conformers are taken to be faster than the step. One calculator jumped between all these structures, which is the likely cause of any warning on its trajectory's energy.", "known_errors": ["Against 15 barriers of small molecules on Ru, Rh, Ir and NiAl, derived from measurements (three are those of functionals that match molecular beams, one of them RPBE), the mean absolute error was 0.41 eV (46% of the mean size) in rev-vdW-DF2, 0.50 (55%) in r²SCAN+rVV10, 0.35 (39%) in optB88-vdW and 0.16 (18%) in RPBE. On average rev-vdW-DF2 put the 7 from the gas 0.56 eV (77%) too low, the 5 splittings on the surface 0.29 eV (31%) too low and the 3 recombinations 0.28 eV (22%) too high. In rev-vdW-DF2, 29 differences between them of over 0.2 eV (0.87 on average) were 58% off, and 86% had the right sign. So rev-vdW-DF2 missed our pass mark (0.2 eV and 25%, with differences under 50% off and 85% right in sign). RPBE met it. Trends between faces are barely tested. No measured case had a halogen, a precursor or a large ligand, or was on Mo or a silicide.", "A random 162 steps were searched again on PET-MAD alone, about three times as hard and from another seed. In rev-vdW-DF2 its top was over 0.1 eV lower (about 14% of a typical barrier) in 24, and that much higher in 11. Only 10 of the lower ones were converged saddles that lead to the products, and those were at most 0.5 eV lower.", "As a test of the program alone, VASP made r²SCAN+rVV10 single points on the same structures for 1099 steps of smaller fragments without spin. Its barriers differed from our DFT code's by a mean 0.004 eV (0.6% of their mean size), and by at most 0.03."], "outcome": "The top is a saddle that was converged on DFT's forces, with a negative curvature along its mode. DFT relaxations from its two sides gave the structures before and after it. Those could stop at 0.05 eV/Å, so either may be a shelf and no true minimum.", "top_above_the_reactants_eV": {"rev-vdW-DF2": 0.54, "r²SCAN+rVV10": 0.64, "optB88-vdW": 0.55, "RPBE": 0.56, "range": "0.10 eV, 17% of their mean size (0.10 eV without RPBE)"}, "top_above_the_free_molecule_eV": {"rev-vdW-DF2": 0.21, "r²SCAN+rVV10": 0.23, "optB88-vdW": 0.22, "RPBE": 0.61, "range": "0.40 eV, 126% of their mean size (0.02 eV without RPBE)", "signs": "agree"}, "reaction_energy_eV": {"rev-vdW-DF2": -0.78, "r²SCAN+rVV10": -0.81, "optB88-vdW": -0.79, "RPBE": -0.62, "range": "0.19 eV, 25% of their mean size (0.03 eV without RPBE)", "signs": "agree"}, "rates": {"about": "By transition-state theory, at kT/h over the highest in free energy of the top and the two sides, with no tunnelling, diffusion or count of equivalent paths. Where two fragments meet, a constant is per site, and is to be multiplied by both coverages. The adsorbate's atoms vibrate harmonically on a rigid slab, with imaginary modes and those under 50 cm⁻¹ raised to that, which understates the entropy of what is loosely bound.", "°C": [200, 300, 400], "forward": {"rev-vdW-DF2_zero_point_change_to_the_top_eV": -0.18, "rev-vdW-DF2_prefactor_over_the_top_at_300_°C_per_s": "1.2e+12", "log10_rate_constant_per_s": {"rev-vdW-DF2": [8.2, 8.9, 9.4], "r²SCAN+rVV10": [7.1, 8.0, 8.6], "optB88-vdW": [8.1, 8.8, 9.3], "RPBE": [8.0, 8.7, 9.2], "range": [1.1, 0.9, 0.8], "range_without_RPBE": [1.1, 0.9, 0.8]}}, "backward": {"rev-vdW-DF2_zero_point_change_to_the_top_eV": -0.08, "rev-vdW-DF2_prefactor_over_the_top_at_300_°C_per_s": "1.3e+13", "log10_rate_constant_per_s": {"rev-vdW-DF2": [-0.1, 2.3, 3.9], "r²SCAN+rVV10": [-1.6, 1.1, 2.9], "optB88-vdW": [-0.3, 2.1, 3.8], "RPBE": [1.4, 3.5, 5.0], "range": [3.0, 2.4, 2.1], "range_without_RPBE": [1.5, 1.2, 1.0]}}, "from_the_gas": {"about": "Of an ideal gas that is trapped at every collision, and then either leaves or takes this step, on 15 sites a nm².", "collisions_per_site_and_s_at_10_Pa": [19000.0, 17000.0, 16000.0], "log10_chance_per_collision": {"rev-vdW-DF2": [-4.2, -3.9, -3.7], "r²SCAN+rVV10": [-4.4, -4.1, -3.8], "optB88-vdW": [-4.2, -4.0, -3.7], "RPBE": [-8.4, -7.4, -6.7], "range": [4.2, 3.5, 3.0], "range_without_RPBE": [0.2, 0.2, 0.1]}}}, "in_rev-vdW-DF2": {"apart": {"H2O*": "O to 1 Ti", "H*": "H to 1 Si and 1 Ti", "OH*": "O to 1 Si and 1 Ti"}, "along_the_path": {"before": {"eV_against_the_top_on_the_structures_mesh": -0.46, "parting_O1–H2_Å": 0.98, "bonded": "no bond to the slab"}, "top": {"eV_against_the_top_on_the_structures_mesh": 0.0, "parting_O1–H2_Å": 1.29, "bonded": "O to 1 Si"}, "after": {"eV_against_the_top_on_the_structures_mesh": -1.17, "parting_O1–H2_Å": 3.01, "bonded": "O to 1 Si; H to 1 Si and 1 Ti"}}, "at_the_top": {"bonds_to_the_slab_Å": {"O1–Si(s)": [1.85]}, "own_bonds_Å": {"O1–H3": 0.98}, "bader_charge_e": -0.51, "bader_charges_e": {"O1": -1.26, "H2": 0.19, "H3": 0.56}, "work_function_eV": {"clean": 4.68, "with_it": 4.5}, "largest_move_of_a_slab_atom_Å": 0.22, "wavenumbers_cm-1": "1294i 115 244 399 461 721 811 1117 3539", "structure_Å": "O1 0.00 0.00 1.56; H2 -0.04 -1.04 0.79; H3 0.88 0.06 1.98; Si(s) -0.26 1.20 0.17"}}, "notes": ["No barrier was sought between the gas and its adsorbed state."], "run_times": ["a search for a fragment's poses with the learned potential PET-MAD (75 atoms): 189 s on 16 vCPUs (AMD EPYC).", "a search for a step's saddles with the learned potential PET-MAD (75 atoms): 485 s on 16 vCPUs (AMD EPYC).", "rev-vdW-DF2 search for a saddle and its ends in our DFT code, with the learned potential PET-MAD choosing the steps, 2 runs (75 atoms): 249 to 404 s each on 16 vCPUs (AMD EPYC).", "rev-vdW-DF2 relaxation of a slab in our DFT code (72 atoms): 25 s on 16 vCPUs (AMD EPYC).", "rev-vdW-DF2 single point on a slab in our DFT code, with a search for lower electronic states, 3 runs (72 to 75 atoms): 15 to 176 s each on 16 vCPUs (AMD EPYC).", "r²SCAN+rVV10 single point on a slab in our DFT code, with a search for lower electronic states, 2 runs (72 to 75 atoms): 68 to 95 s each on 16 vCPUs (AMD EPYC).", "optB88-vdW single point on a slab in our DFT code, with a search for lower electronic states, 2 runs (72 to 75 atoms): 23 to 33 s each on 16 vCPUs (AMD EPYC).", "RPBE single point on a slab in our DFT code, with a search for lower electronic states, 2 runs (72 to 75 atoms): 20 to 31 s each on 16 vCPUs (AMD EPYC).", "searches for saddles and their ends with a learned potential, and not DFT (75 atoms): 5 s on one shared H100.", "rev-vdW-DF2 force constants of an adsorbate by finite differences in our DFT code (75 atoms): 163 s on 16 vCPUs (AMD EPYC)."]}